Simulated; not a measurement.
{"formula": "Cs2MgSn3Se8", "space_group": "P2_12_12_1", "property": "relaxed structure and ground state", "method": {"name": "PBEsol", "program": "VASP 6.6.1", "in_general": "The crystal is relaxed with density functional theory in VASP, a plane-wave PAW code, using PBEsol, a GGA functional, with spin. DFT starts from a learned potential's guess (PET-MAD or PET-OMat) where that lies near the starting structure, and from the starting structure too where the guess goes far. A few collinear magnetic orders are tried wherever a moment survives, and the relaxation keeps the starting symmetry unless such an order lowers it. All this is at 0 K, for perfectly ordered crystals, without zero-point energy, spin–orbit coupling, a Hubbard U or long-range dispersion forces. VASP gives the energies, forces and stresses, and our own optimiser moves the atoms and the cell, with the stress corrected for the finite cutoff."}, "values": {"volume_Å3_per_atom": 32.89, "density_g_per_cm3": 4.61, "formation_energy_eV_per_atom": -0.719, "band_gap_eV": 1.15, "least_direct_gap_eV": 1.15, "magnetic_order": "none"}, "structure": {"cell": {"a": 7.884, "b": 12.643, "c": 18.478}, "sites": [["Cs", "4a", 0.2409, 0.1913, 0.1577], ["Cs", "4a", 0.2474, 0.8743, 0.0519], ["Mg", "4a", 0.0199, 0.9976, 0.346], ["Sn", "4a", 0.0045, 0.4803, 0.6517], ["Sn", "4a", 0.2299, 0.4284, 0.9847], ["Sn", "4a", 0.2394, 0.4471, 0.3199], ["Se", "4a", 0.0122, 0.1164, 0.9533], ["Se", "4a", 0.0178, 0.1096, 0.7395], ["Se", "4a", 0.0308, 0.879, 0.2319], ["Se", "4a", 0.0391, 0.8709, 0.4561], ["Se", "4a", 0.2306, 0.6271, 0.1595], ["Se", "4a", 0.2336, 0.6259, 0.9506], ["Se", "4a", 0.2473, 0.8595, 0.8517], ["Se", "4a", 0.248, 0.6443, 0.3549]], "relaxed_in": "PBEsol", "starting_structure": "a measured one from the Crystallography Open Database", "before_relaxation": {"space_group": "P2_12_12_1", "cell": {"a": 7.905, "b": 12.766, "c": 18.474}, "sites": [["Cs", "4a", 0.2457, 0.1827, 0.1551], ["Cs", "4a", 0.2492, 0.8699, 0.0535], ["Mg", "4a", 0.0204, 0.9972, 0.3473], ["Sn", "4a", 0.0065, 0.482, 0.6519], ["Sn", "4a", 0.2327, 0.4298, 0.9848], ["Sn", "4a", 0.2371, 0.4483, 0.3198], ["Se", "4a", 0.0085, 0.1151, 0.9523], ["Se", "4a", 0.0126, 0.1069, 0.7389], ["Se", "4a", 0.027, 0.8819, 0.2333], ["Se", "4a", 0.0344, 0.8746, 0.458], ["Se", "4a", 0.2313, 0.6232, 0.1569], ["Se", "4a", 0.2395, 0.6228, 0.9497], ["Se", "4a", 0.2435, 0.8651, 0.8513], ["Se", "4a", 0.2442, 0.6418, 0.3559]]}}, "measured": ["Measured at an unlisted temperature: a = 7.905 Å, b = 12.766 Å and c = 18.474 Å (Morris et al., Chemistry of Materials, 2013; COD 4001811). The relaxed volume is 1.2% smaller. In the measured cell, the relaxed fractional coordinates put every atom within 0.13 Å of its measured place."], "notes_on_the_results": {"notes": ["Relaxed Cs₂MgSn₃Se₈: space group P2_12_12_1, 56 atoms in the primitive cell, 32.89 Å³ per atom, 4.61 g/cm³", "Neighbours: Cs1 has 11 Se at 3.64 to 4.51 Å, 2 Sn at 4.38 and 4.41 Å, 1 Mg at 4.38 Å and 1 Cs at 4.46 Å [1 more Se at 5.09 Å]. Cs2 has 9 Se at 3.66 to 4.05 Å. Mg has 4 Se (1 at 2.57, 1 at 2.58 and 2 at 2.59 Å) [MgSe₄ tetrahedron, angles 96 to 118°]. Sn1, Sn2 and Sn3 have 4 Se at 2.49 to 2.60 Å [SnSe₄ tetrahedron, angles 96 to 118°]. Se1 and Se6 have 2 Sn at 2.57 to 2.60 Å (83 to 98° apart) and 3 Cs at 3.66 to 4.29 Å. Se2 has 2 Sn at 2.56 and 2.60 Å (96° apart) and 3 Cs (1 at 3.84, 1 at 3.94 and 1 at 4.51 Å). Se3 has 1 Sn at 2.49 Å, 1 Mg at 2.59 Å and 3 Cs (1 at 3.74, 1 at 3.79 and 1 at 4.50 Å). Se4 has 1 Sn at 2.50 Å, 1 Mg at 2.59 Å and 3 Cs (1 at 3.80, 1 at 4.04 and 1 at 4.18 Å). Se5 has 1 Sn at 2.49 Å, 1 Mg at 2.57 Å and 1 Cs at 3.71 Å. Se7 has 1 Sn at 2.51 Å, 1 Mg at 2.58 Å and 2 Cs at 3.64 and 3.70 Å. Se8 has 2 Sn at 2.58 Å (84° apart) and 2 Cs at 3.91 and 4.08 Å. The shortest Sn–Sn distance is 3.44 Å and Mg–Sn 3.74 Å.", "Formation energy: −0.719 eV per atom, from bcc Cs (space group Im-3m), hcp Mg (space group P6_3/mmc), white Sn (space group I4_1/amd; PBEsol puts this form 30 meV per atom lower than grey Sn) and trigonal Se (space group P3_121).", "Magnetism: no moments survive from a start with parallel spins.", "Band gap (PBEsol): 1.15 eV, direct, at Γ."]}, "run_times": {"this_calculation": ["The learned potential PET-MAD, first guess at the structure, which DFT may not use (56 atoms): 27 s on 4 vCPUs (AMD EPYC).", "VASP, PBEsol single point, 2 runs (56 atoms): 13 min (4 k-points, spin-polarised, light settings) and 33 min (12 k-points) on 32 vCPUs.", "The learned potential PET-OMat, finite-difference Hessian to precondition DFT's relaxation (56 atoms): 22 s on 4 vCPUs (AMD EPYC).", "VASP, PBEsol relaxation (56 atoms, 4 k-points, 4 steps): 35 min on 32 vCPUs (AMD EPYC).", "VASP, PBEsol single point with band energies (56 atoms, 6 k-points, bands at 31 k-points): 90 min on 32 vCPUs (Intel Xeon).", "Together these used 91 vCPU-hours."]}}